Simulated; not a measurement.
{"formula": "Ca3AlSb3", "space_group": "Cmce", "property": "relaxed structure and formation energy", "method": {"name": "r²SCAN+rVV10", "program": "dft"}, "notes": ["A learned potential took the relaxation's first steps, and DFT finished it. No distortion of lower symmetry was looked for, except any that an order of spins or orbitals brings, so the crystal may be unstable against one.", "The values with spin–orbit coupling rest on a further run, with no atom moved. All the others leave it out.", "The hull is built from a list of measured and predicted phases of these elements, in the same method. Most of those were relaxed by a learned potential and then loosely by DFT, which in a few left the potential's cell as it was.", "A label such as Ca1 counts that element's sites, in the structure's order.", "The formation energy is relative to fcc Ca, fcc Al and rhombohedral Sb.", "Without spin–orbit coupling, a narrow gap in r²SCAN+rVV10 of a compound of Sb, Te, Hg or Tl can be too wide as well as too narrow.", "With spin–orbit coupling a gap in r²SCAN+rVV10 is usually too narrow, so it needn't be nearer the real one than the gap without."], "caution": "Some of these results are doubtful; see the notes after them.", "values": {"formation_energy_eV_per_atom": -0.993, "energy_above_hull_meV_per_atom": 26, "cohesive_energy_eV_per_atom": 3.68, "band_gap_eV": 0.7, "gap_is_direct": true, "least_direct_gap_eV": 0.7, "density_g_per_cm3": 4.03, "volume_Å3_per_atom": 30.17, "magnetic_order": "none", "formation_energy_with_spin_orbit_eV_per_atom": -0.993, "band_gap_with_spin_orbit_eV": 0.52, "least_direct_gap_with_spin_orbit_eV": 0.52, "dimensions_of_bonding": 3, "is_polar": false, "nearest_neighbours_Å": {"Al–Sb": 2.64, "Ca–Al": 3.15, "Ca–Sb": 3.15}, "neighbours": {"Ca1": "6 Sb at 3.15 to 3.54 Å and 2 Al at 3.26 Å", "Ca2": "1 Al at 3.15 Å and 6 Sb at 3.17 to 3.53 Å", "Al": "4 Sb (2 at 2.64 and 2 at 2.69 Å) and 4 Ca (2 at 3.15 and 2 at 3.26 Å)", "Sb1": "2 Al at 2.69 Å (79° apart) and 6 Ca at 3.15 to 3.54 Å", "Sb2": "1 Al at 2.64 Å and 6 Ca at 3.17 to 3.48 Å"}, "shortest_distances_of_other_pairs_Å": {"Al–Al": 3.42}, "lowest_mixture_of_other_formulas": [{"formula": "Ca5Al2Sb6", "space_group": "Pbam", "share_of_atoms": 0.576, "formation_energy_eV_per_atom": -0.947, "structure_is_from": "the Materials Project"}, {"formula": "Ca14AlSb11", "space_group": "I4_1/acd", "share_of_atoms": 0.384, "formation_energy_eV_per_atom": -1.201, "structure_is_from": "the Materials Project"}, {"formula": "Al", "share_of_atoms": 0.039}], "energy_above_that_mixture_meV_per_atom": 14}, "measured": ["Measured on Ca3AlSb3 (Pnma): band gap 0.65 eV.", "Measured on Ca3AlSb3 (Pnma): density 4.14 g/cm³ (theoretical density from unit cell).", "Measured on Ca3AlSb3 (orthorhombic, Pnma): density 4.14 g/cm³ (calculated from X-ray cell)."], "structure": {"cell": {"a": 19.659, "b": 6.63, "c": 12.959}, "sites": [["Ca", "8f", 0, 0.1926, 0.1452], ["Ca", "16g", 0.1772, 0.2002, 0.8707], ["Al", "8d", 0.413, 0, 0], ["Sb", "8f", 0, 0.2222, 0.3875], ["Sb", "16g", 0.162, 0.2225, 0.6253]], "relaxed_in": "r²SCAN+rVV10", "before_relaxation": {"source": "a calculated one from the Alexandria database", "space_group": "Cmce", "cell": {"a": 19.847, "b": 6.687, "c": 13.052}, "sites": [["Ca", "8f", 0, 0.1935, 0.1446], ["Ca", "16g", 0.1774, 0.2001, 0.8719], ["Al", "8d", 0.413, 0, 0], ["Sb", "8f", 0, 0.2224, 0.3872], ["Sb", "16g", 0.162, 0.2229, 0.6263]]}}, "notes_on_the_results": {"notes": ["The crystal lies 26 meV per atom above another structure of this formula, one from the Materials Project in space group Pnma. That structure has a formation energy of −1.020 eV per atom and 29.3 Å³ per atom, and is listed with 28 atoms in its primitive cell. On its own mesh of k-points, that structure's gap is 0.6 eV in r²SCAN+rVV10 (a full calculation, which looks between those k-points, may find it up to 1 eV narrower, or closed). The Materials Project or the COD lists a sample in that space group.", "The relaxed crystal is itself among the listed phases, one built by analogy with a form of Sr₃AlSb₃.", "No moments survive from a start with parallel spins.", "The band gap is direct, at Γ.", "Its band edges weren't searched for again with spin–orbit coupling, so its gap with that may be too wide."], "on_the_method": {"known_error": "On compounds with a large volume per atom in our tests, it missed measured formation enthalpies by 0.06 eV per atom and volumes by 1.7% on average. Its competing phases and elements may have used any of our builds. Put on one zero, their energies agreed within 0.13 meV per atom in nine of ten, but about one magnetic run in fifty ended in another state."}}, "run_times": {"relaxation_and_ground_state": ["The learned potential PET-MAD, first guess at the structure, which DFT may not use (28 atoms): 14 s on 4 vCPUs (Intel Xeon).", "r²SCAN+rVV10 single point, 2 runs (28 atoms): 10 s (12 k-points, spin-polarised) and 11 s (48 k-points) on 16 vCPUs (AMD EPYC).", "r²SCAN+rVV10 single point (28 atoms, 16 k-points): 43 s on 4 vCPUs (Intel Xeon).", "r²SCAN+rVV10 relaxation (28 atoms, 24 k-points, 5 steps): 26 s on 16 vCPUs (Intel Xeon).", "r²SCAN+rVV10 single point with band energies, 2 runs (28 atoms, 45 k-points): 9 s (bands at 4 k-points) and 40 s (bands at 49 k-points) on 16 vCPUs (AMD EPYC).", "r²SCAN+rVV10+SOC single point with band energies (28 atoms, 16 k-points, bands at 9 k-points): 26 s on 16 vCPUs (AMD EPYC).", "Together these used 36 vCPU-minutes."]}}